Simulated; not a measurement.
{"series": "decomposition of an adsorbed fragment, as the crystal changes (reaction: PH* → P* + H*; face: (001)-2×1; cover of the other sites: none; strain: that of growth on Si; bridging neighbouring atoms of two dimers in one row (Si and Si))", "what_changes": "the crystal", "about": "These values are gathered from the members' own records, and the series may have further members that aren't given here. A pair of members is compared in the methods that have both. The methods disagree on it if two put it in opposite orders, each by more than any stated margin, and it's otherwise too close to tell if one is within that margin. Signs are counted likewise. A percentage is null where the mean size is within the margin. Agreement between methods doesn't show that they're right.", "quantities": [{"quantity": "the barrier from the lowest earlier minimum on the surface to the saddle, in eV", "methods_and_checks": ["Plane-wave PAW DFT on slabs in the DFT code, with no zero-point terms. A learned potential proposed the structures, r²SCAN+rVV10 converged them, and any other method is a single point on those. This sort of step missed our check against measurements. Against a barrier that we estimated from the measured lifetime of SiH₃ on Si(001) and an assumed prefactor, with zero-point terms added and the lowest of our mechanisms, r²SCAN+rVV10 was 0.34 eV too low (36% of its size). On the same structures the error was 0.34 eV (37%) in HSE06-D3(BJ), 0.53 eV (56%) in rev-vdW-DF2, 0.40 eV (43%) in RPBE. RPBE has no dispersion term, so can put a state that dispersion binds, as it does a large adsorbed molecule, far too high. The methods' agreement is therefore also counted without it."], "members": [{"member": "Si", "note": "Its own record lists a doubt. ", "r²SCAN+rVV10": 1.87, "HSE06-D3(BJ)": 2.07, "rev-vdW-DF2": 1.67, "RPBE": 1.81}, {"member": "Si₀.₅Ge₀.₅", "note": "Its own record lists a doubt.", "r²SCAN+rVV10": 1.18, "HSE06-D3(BJ)": 1.36, "rev-vdW-DF2": 1.18, "RPBE": 1.23}], "agreement": {"margin": 0.03, "all methods but RPBE": {"on_each_member's_sign": {"agree": 2, "disagree": 0}, "on_each_pair's_order": {"agree": 1, "disagree": 0}}, "all methods": {"on_each_member's_sign": {"agree": 2, "disagree": 0}, "on_each_pair's_order": {"agree": 1, "disagree": 0}}, "HSE06-D3(BJ) against r²SCAN+rVV10": {"on_each_member's_sign": {"agree": 2, "disagree": 0}, "on_each_pair's_order": {"agree": 1, "disagree": 0}, "mean_difference": 0.19, "mean_absolute_difference_as_percent_of_the_mean_size": 12.5, "mean_absolute_difference_in_changes_between_members_as_percent_of_their_mean_size": 2.9}, "rev-vdW-DF2 against r²SCAN+rVV10": {"on_each_member's_sign": {"agree": 2, "disagree": 0}, "on_each_pair's_order": {"agree": 1, "disagree": 0}, "mean_difference": -0.1, "mean_absolute_difference_as_percent_of_the_mean_size": 6.6, "mean_absolute_difference_in_changes_between_members_as_percent_of_their_mean_size": 29.0}, "RPBE against r²SCAN+rVV10": {"on_each_member's_sign": {"agree": 2, "disagree": 0}, "on_each_pair's_order": {"agree": 1, "disagree": 0}, "mean_difference": -0.005, "mean_absolute_difference_as_percent_of_the_mean_size": 3.6, "mean_absolute_difference_in_changes_between_members_as_percent_of_their_mean_size": 15.9}}}, {"quantity": "the largest rise on the whole way from the reactants to the products, any desorption included, in eV", "methods_and_checks": ["Plane-wave PAW DFT on slabs in the DFT code, with no zero-point terms. A learned potential proposed the structures, r²SCAN+rVV10 converged them, and any other method is a single point on those. This sort of step missed our check against measurements. Against a barrier that we estimated from the measured lifetime of SiH₃ on Si(001) and an assumed prefactor, with zero-point terms added and the lowest of our mechanisms, r²SCAN+rVV10 was 0.34 eV too low (36% of its size). On the same structures the error was 0.34 eV (37%) in HSE06-D3(BJ), 0.53 eV (56%) in rev-vdW-DF2, 0.40 eV (43%) in RPBE. RPBE has no dispersion term, so can put a state that dispersion binds, as it does a large adsorbed molecule, far too high. The methods' agreement is therefore also counted without it."], "members": [{"member": "Si", "note": "Its own record lists a doubt. ", "r²SCAN+rVV10": 1.87, "HSE06-D3(BJ)": 2.07, "rev-vdW-DF2": 1.67, "RPBE": 1.81}, {"member": "Si₀.₅Ge₀.₅", "note": "Its own record lists a doubt.", "r²SCAN+rVV10": 1.18, "HSE06-D3(BJ)": 1.36, "rev-vdW-DF2": 1.18, "RPBE": 1.23}], "agreement": {"margin": 0.03, "all methods but RPBE": {"on_each_member's_sign": {"agree": 2, "disagree": 0}, "on_each_pair's_order": {"agree": 1, "disagree": 0}}, "all methods": {"on_each_member's_sign": {"agree": 2, "disagree": 0}, "on_each_pair's_order": {"agree": 1, "disagree": 0}}, "HSE06-D3(BJ) against r²SCAN+rVV10": {"on_each_member's_sign": {"agree": 2, "disagree": 0}, "on_each_pair's_order": {"agree": 1, "disagree": 0}, "mean_difference": 0.19, "mean_absolute_difference_as_percent_of_the_mean_size": 12.5, "mean_absolute_difference_in_changes_between_members_as_percent_of_their_mean_size": 2.9}, "rev-vdW-DF2 against r²SCAN+rVV10": {"on_each_member's_sign": {"agree": 2, "disagree": 0}, "on_each_pair's_order": {"agree": 1, "disagree": 0}, "mean_difference": -0.1, "mean_absolute_difference_as_percent_of_the_mean_size": 6.6, "mean_absolute_difference_in_changes_between_members_as_percent_of_their_mean_size": 29.0}, "RPBE against r²SCAN+rVV10": {"on_each_member's_sign": {"agree": 2, "disagree": 0}, "on_each_pair's_order": {"agree": 1, "disagree": 0}, "mean_difference": -0.005, "mean_absolute_difference_as_percent_of_the_mean_size": 3.6, "mean_absolute_difference_in_changes_between_members_as_percent_of_their_mean_size": 15.9}}}, {"quantity": "the reaction energy, in eV", "methods_and_checks": ["Plane-wave PAW DFT on slabs in the DFT code, with no zero-point terms. A learned potential proposed the structures, r²SCAN+rVV10 converged them, and any other method is a single point on those. This sort of step missed our check against measurements. Against a barrier that we estimated from the measured lifetime of SiH₃ on Si(001) and an assumed prefactor, with zero-point terms added and the lowest of our mechanisms, r²SCAN+rVV10 was 0.34 eV too low (36% of its size). On the same structures the error was 0.34 eV (37%) in HSE06-D3(BJ), 0.53 eV (56%) in rev-vdW-DF2, 0.40 eV (43%) in RPBE. RPBE has no dispersion term, so can put a state that dispersion binds, as it does a large adsorbed molecule, far too high. The methods' agreement is therefore also counted without it."], "members": [{"member": "Si", "note": "Its own record lists a doubt.", "r²SCAN+rVV10": -0.94, "HSE06-D3(BJ)": -0.82, "rev-vdW-DF2": -0.61, "RPBE": -0.58}, {"member": "Si₀.₅Ge₀.₅", "note": "Its own record lists a doubt.", "r²SCAN+rVV10": -0.4, "HSE06-D3(BJ)": -0.25, "rev-vdW-DF2": -0.31, "RPBE": -0.23}], "agreement": {"margin": 0.03, "all methods but RPBE": {"on_each_member's_sign": {"agree": 2, "disagree": 0}, "on_each_pair's_order": {"agree": 1, "disagree": 0}}, "all methods": {"on_each_member's_sign": {"agree": 2, "disagree": 0}, "on_each_pair's_order": {"agree": 1, "disagree": 0}}, "HSE06-D3(BJ) against r²SCAN+rVV10": {"on_each_member's_sign": {"agree": 2, "disagree": 0}, "on_each_pair's_order": {"agree": 1, "disagree": 0}, "mean_difference": 0.135, "mean_absolute_difference_as_percent_of_the_mean_size": 20.1, "mean_absolute_difference_in_changes_between_members_as_percent_of_their_mean_size": 5.6}, "rev-vdW-DF2 against r²SCAN+rVV10": {"on_each_member's_sign": {"agree": 2, "disagree": 0}, "on_each_pair's_order": {"agree": 1, "disagree": 0}, "mean_difference": 0.21, "mean_absolute_difference_as_percent_of_the_mean_size": 31.3, "mean_absolute_difference_in_changes_between_members_as_percent_of_their_mean_size": 44.4}, "RPBE against r²SCAN+rVV10": {"on_each_member's_sign": {"agree": 2, "disagree": 0}, "on_each_pair's_order": {"agree": 1, "disagree": 0}, "mean_difference": 0.265, "mean_absolute_difference_as_percent_of_the_mean_size": 39.6, "mean_absolute_difference_in_changes_between_members_as_percent_of_their_mean_size": 35.2}}}]}